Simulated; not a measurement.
{"formula": "TiNb2C3", "space_group": "C2/m", "property": "optical response and colour of a metal", "method": {"name": "r²SCAN", "program": "dft", "known_error": "In our tests on 21 metals, its reflectance near 633 nm missed the measured one by 4 percentage points in the median, but by 19 to 28 in copper, TiN and AuAl₂, and in an earlier test by 38 in VN."}, "notes": ["The spectrum is that of independent particles, without local fields or spin–orbit coupling. The free electrons' damping isn't calculated, but taken as 0.1 eV. The transitions between bands are smeared by 0.1 eV, and their lifetimes, which would smooth peaks and dips, are left out.", "A reflectance is a flat surface's at normal incidence, and the colour is that of its mirror reflection in daylight. They and ε are means over polarisations. The film is free-standing and has that mean ε, and the sunlight is AM1.5G. The sphere is far smaller than the wavelength, and a value for a range is a mean over photon energy. The dip is the lowest clear local minimum from 390 to 750 nm, and its place is only rough.", "The lowest plasmon is taken as the first energy at which ε₁ rises through zero with an ε₂ under 2, or under 5 if that zero is sharp. The strongest peak of energy loss can lie far higher. Over 8 eV ε₁ often grazes zero, so the plasmon can be many eV wide, and another zero could have counted. Its energy hasn't been tested against measurement."], "structure": {"cell": {"a": 5.43, "b": 9.408, "c": 5.429, "beta": 109.45}, "sites": [["Ti", "4g", 0, 0.3332, 0], ["Nb", "2a", 0, 0, 0], ["Nb", "2d", 0, 0.5, 0.5], ["Nb", "4h", 0, 0.1685, 0.5], ["C", "4i", 0.2552, 0, 0.7534], ["C", "8j", 0.2494, 0.3314, 0.7545]], "relaxed_in": "r²SCAN", "starting_structure": "a calculated one from the Alexandria database"}, "values": {"unscreened_plasma_energy_of_free_electrons_eV": 5.8, "least_unscreened_plasma_energy_over_polarisations_eV": 5.45, "polarisation_of_plasmon_and_onset": "in the direction in which the crystal conducts best", "lowest_plasmon_eV": 23.41, "interband_onset_eV": null, "reflectance_percent": {"450 nm": 37, "550 nm": 34, "633 nm": 38, "650 nm": 38}, "permittivity_at_633_nm": {"ε1": 2.7, "ε2": 9.8}, "dip_in_reflectance": {"wavelength_nm": 530, "reflectance_percent": 34}, "interband_ε2": {"0.5 eV": 42, "0.75 eV": 17, "1 eV": 9.7, "1.25 eV": 7.9, "1.5 eV": 8.2, "2 eV": 9.4, "3 eV": 12, "5 eV": 11}, "colour_CIELAB": {"L*": 66, "a*": 4, "b*": -2, "C*": 5}, "sunlight_absorbed_by_an_opaque_piece_percent": 45, "daylight_through_a_10_nm_film_percent": 43, "width_of_hyperbolic_range_eV": 0.0, "absorption_of_a_small_sphere_in_water_um2_per_um3": {"400 to 700 nm": 13, "700 to 1350 nm": 10}, "mean_interband_ε2_from_800_to_2500_nm": 14}, "ground_state": {"method": "r²SCAN", "program": "dft", "energy_above_hull_meV_per_atom": 0, "magnetic_order": "none"}, "notes_on_the_results": {"notes": ["The free electrons' plasma energy is 5.80 eV (6.2 at 41° from c, 5.7 along b and 5.4 at 22° from a). The plasmon is given for light polarised in the direction in which the crystal conducts best. That polarisation's ε₁ first rises through zero at 1.69 eV, but with an ε₂ of 9.4 that is too damped to count as a plasmon. The lowest zero that is sharp, or has little loss, is the plasmon at 23.41 eV.", "Up to 8 eV, the mean ε₂ of the transitions between bands has a local peak of 22 at 3.4 eV. For light polarised in the direction in which the crystal conducts best, the ε₂ of the transitions between bands is already over 1 at 0.3 eV, the lowest energy that is looked at, so no onset is given. A clear window, in which it stays under 1 just above the plasmon, is looked for only where the plasmon lies under 5 eV.", "Between 0.5 and 5 eV, a small sphere of it in water absorbs with its most prominent peak at 1.56 eV, where its cross-section for each volume is 18 μm² per μm³ and ε is −2.4 + 9.0i for the polarisation that absorbs most. By 5 eV that cross-section has risen further, to 42. The sphere's plasmon needs ε₁ near −3.5 and a small ε₂.", "From 7.58 eV to 7.69 eV, ε₁ is negative for one polarisation and positive for another. But to count as hyperbolic it has to be larger in size than ε₂ in both, and no such range is 0.05 eV wide. Within that stretch it comes nearest at 7.64 eV, where ε is −1.7 + 9.8i along b and 0.31 + 8.7i nearly perpendicular to the ab plane."]}, "run_times": {"this_property": ["r²SCAN single point with independent-particle optics (12 atoms, 8×8×8 k-mesh, 74 empty bands): 8.2 min on 16 vCPUs (Intel Xeon)."]}}